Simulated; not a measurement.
{"formula": "NaTlPb2Br6", "space_group": "R3", "property": "spin–orbit splittings at the band edges", "method": {"name": "r²SCAN with spin–orbit coupling", "program": "dft", "known_error": "In our tests on 11 semiconductors with no atom heavier than tellurium, r²SCAN's split-off energies were typically 5% under the measured ones (in Carrier and Wei, arXiv:cond-mat/0403409), while its gaps are usually too narrow, and its spin splittings have had only one test against measurement (Sakano et al., arXiv:1205.3005)."}, "notes": ["The bands, and so the gap, were made self-consistent with spin–orbit coupling, with no atom moved.", "Coordinates of k are in the reciprocal axes of the conventional cell.", "The remaining notes are on the crystal's structure and ground state.", "Without spin–orbit coupling, the gap in r²SCAN+rVV10 of a halide of Tl or Pb is typically about 10% too narrow.", "With spin–orbit coupling a gap in r²SCAN+rVV10 is usually too narrow, so it needn't be nearer the real one than the gap without."], "caution": "Some of these results are doubtful; see the notes after them.", "structure": {"cell": {"a": 7.75, "c": 20.39}, "sites": [["Na", "3a", 0, 0, 0], ["Tl", "3a", 0, 0, 0.4855], ["Pb", "3a", 0, 0, 0.1989], ["Pb", "3a", 0, 0, 0.6894], ["Br", "9b", 0.0157, 0.3535, 0.2672], ["Br", "9b", 0.0695, 0.7122, 0.7659]], "relaxed_in": "r²SCAN+rVV10", "starting_structure": "a calculated one from the Alexandria database"}, "values": {"r²SCAN_gap_without_the_coupling_eV": 3.07, "r²SCAN_gap_with_the_coupling_eV": 2.03, "valence_top_at": "near k = (0.02, 0, 0.02)", "conduction_bottom_at": "near k = (0.04, 0.04, 0.12)", "valence_spin_splitting_meV": 15, "valence_spin_splitting_coefficient_α_eV_Å": 0.38, "conduction_spin_splitting_meV": 170, "conduction_spin_splitting_coefficient_α_eV_Å": 1.1}, "ground_state": {"method": "r²SCAN+rVV10", "program": "dft", "energy_above_hull_meV_per_atom": 63, "magnetic_order": "none"}, "notes_on_the_results": {"notes": ["r²SCAN's gap with the coupling, 2.03 eV, is well under HSE06's, 3.40, which can make the spin splittings many times too large.", "Without the coupling, neither edge is a threefold level that lies clear of the other bands, so no split-off energy is given.", "Spins at the valence edge: the band's two branches lie 15 meV apart. The edge lies 0.021 Å⁻¹ from Γ, where time reversal makes them meet, and 4.2 meV higher than the band there. Near Γ they part by 2αk, with a linear coefficient α of 0.38 eV Å across [0 0 1] and 0.06 along it. The spins mix Rashba's pattern with a radial one. Their component along any one axis makes up at most 49% of their squared length, with each direction of k weighted by its splitting squared. Rashba's pattern makes up 66% of the spins' squared length, with the same weights.", "Spins at the conduction edge: the band's two branches lie 168 meV apart. The edge lies 0.078 Å⁻¹ from Γ, where time reversal makes them meet, and 41 meV lower than the band there. Near Γ they part by 2αk, with a linear coefficient α of 1.14 eV Å in every direction. The spins mix Rashba's pattern with a radial one. Their component along any one axis makes up at most 60% of their squared length, with each direction of k weighted by its splitting squared. But the spin–orbit field that splits the branches keeps less to one axis than the spins do, since they follow it more fully along some axes than along others. The field's share, which is the largest α² over the sum of α² along α's three principal axes, is 34%, and counts as the overall share. Rashba's pattern makes up 39% of the spins' squared length, with the same weights."]}, "run_times": {"this_property": ["r²SCAN single point, 2 runs (10 atoms): 9 s (3×3×3 k-mesh) and 24 s (5×5×5 k-mesh) on 4 vCPUs (Intel Xeon).", "r²SCAN single point with band energies, 5 runs (10 atoms, 3×3×3 k-mesh): from 15 s (bands at 11 k-points) to 33 s (bands at 53 k-points) on 4 vCPUs (Intel Xeon), summing to 2.1 min.", "r²SCAN+SOC single point with band energies (10 atoms, 3×3×3 k-mesh, with a search for the band edges over many further k-points): 51 s on 16 vCPUs (Intel Xeon).", "Together these used 24 vCPU-minutes."]}}